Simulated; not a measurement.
{"material": "W(110) on Pd₂Si(10−11) (Fe₂P structure)", "family": "metal films on silicides and a germanide", "design": {"metal": "W(110)", "substrate": "Pd2Si(10-11)"}, "interface": "W(110) on Pd₂Si(10−11) (Fe₂P structure)", "metal_structure": "bcc", "model": "A clean film on a clean face, at 0 K. It is strained to a common cell with at least six of its atoms to a layer, and never to a smaller one or a multiple of that, even where the two lattices match, so it usually meets the face at many different sites. The work of adhesion is the work to part them, or twice the metal's surface energy if that is less. The contact angle follows from it by the Young–Dupré equation.", "method": "r²SCAN+rVV10 with PAW at 450 eV, in the DFT code. The learned potential PET-MAD searched for the face's reconstruction and the film's placing, and DFT relaxed the lowest that it found, with the ceramic's lower half held and the film's outer layers rigid. There is no dipole correction. Each material's crystal and surface energy, and an insulator's band edges, were calculated once beforehand, and aren't among this design's timed runs.", "check_against_measurements": {"summary": "No measurement of wetting was found for these crystals, so the values are unchecked. On insulating oxides and halides, the same method's changes were 0.73 J/m² off, against 0.84 for predicting none.", "properties": {}}, "work_of_adhesion_J_per_m2": 3.86, "work_to_part_J_per_m2": 3.86, "work_to_part_before_sides_relax_J_per_m2": 4.86, "work_to_part_by_PET_MAD_J_per_m2": 3.27, "contact_angle_degrees": 91, "metal_surface_energy_J_per_m2": 3.91, "ceramic_surface_energy_mean_of_both_faces_J_per_m2": 1.93, "first_layer_above_highest_ceramic_atom_angstrom": 1.95, "first_layer_to_nearest_ceramic_atom": {"W–Pd": {"least_angstrom": 2.6, "mean_angstrom": 2.76}, "W–Si": {"least_angstrom": 2.55, "mean_angstrom": 2.82}}, "in_the_top_angstrom_of_a_cell_of_the_bare_face": "2 Pd and 2 Si", "area_angstrom2": 85.1, "film_principal_strains": [0.0218, -0.0176], "angle_as_laid_between_film_shortest_in_plane_bond_and_face_shortest_repeat_degrees": 53.7, "k_mesh": [4, 2, 1], "crystals": ["Pd₂Si is indexed in P-62m, with a = 6.460 Å, c = 3.479 Å, as DFT relaxed it. It started from the Crystallography Open Database's entry 9017376, which PET-MAD relaxed first."], "structure_relaxed_by_PET_MAD": {"cell_angstrom": [[2.844, 5.801, 0.0], [-11.831, 5.801, 0.0], [0.0, 0.0, 27.698]], "elements": ["Pd", "Pd", "Pd", "Pd", "Pd", "Pd", "Si", "Si", "Pd", "Pd", "Si", "Si", "Si", "Si", "Pd", "Pd", "Pd", "Pd", "Pd", "Pd", "Pd", "Pd", "Pd", "Pd", "Si", "Si", "Pd", "Pd", "Si", "Si", "Si", "Si", "Pd", "Pd", "Pd", "Pd", "Pd", "Pd", "Pd", "Pd", "Pd", "Pd", "Si", "Si", "Pd", "Pd", "Si", "Si", "Si", "Si", "Pd", "Pd", "Pd", "Pd", "W", "W", "W", "W", "W", "W", "W", "W", "W", "W", "W", "W", "W", "W", "W", "W", "W", "W", "W", "W", "W", "W", "W", "W", "W", "W", "W", "W", "W", "W", "W", "W", "W", "W", "W", "W", "W", "W", "W", "W", "W", "W", "W", "W", "W", "W", "W", "W"], "positions_angstrom": [[-0.403, 5.443, 5.5], [-7.74, 5.443, 5.5], [-2.739, 7.077, 5.825], [-10.076, 7.077, 5.825], [-1.003, 1.415, 6.166], [-5.497, 7.215, 6.166], [0.307, 3.374, 6.376], [-4.186, 9.175, 6.376], [-2.171, 3.888, 6.878], [-6.664, 9.688, 6.878], [-3.288, 1.673, 6.707], [-7.781, 7.474, 6.707], [-4.084, 5.615, 7.255], [-11.421, 5.615, 7.255], [-4.877, 3.381, 7.457], [-9.37, 9.181, 7.457], [0.723, 5.467, 8.05], [-6.614, 5.467, 8.05], [-1.99, 6.292, 8.306], [-9.328, 6.292, 8.306], [0.163, 2.124, 8.591], [-4.33, 7.925, 8.591], [-2.618, 2.236, 9.062], [-7.111, 8.036, 9.062], [-1.279, 4.225, 9.264], [-8.616, 4.225, 9.264], [-4.048, 4.715, 9.684], [-8.354, 10.541, 9.709], [-4.99, 2.351, 9.919], [-9.488, 8.291, 9.792], [-1.16, 0.593, 10.069], [-5.879, 6.315, 10.316], [0.761, 4.284, 10.708], [-6.632, 4.045, 10.647], [-1.632, 5.635, 11.092], [-8.324, 6.313, 10.979], [-3.827, 7.093, 11.314], [-11.166, 7.306, 11.229], [-2.471, 1.479, 11.794], [-6.151, 8.454, 11.574], [-4.742, 2.712, 13.153], [-8.77, 9.032, 12.011], [-3.125, 3.761, 11.632], [-10.206, 5.105, 11.969], [2.314, 5.805, 13.22], [-5.92, 5.744, 12.894], [1.223, 3.503, 13.476], [-4.396, 7.974, 13.469], [-0.686, 5.923, 13.455], [-7.315, 7.578, 13.513], [-1.047, 3.426, 13.034], [-8.328, 4.466, 13.384], [-3.169, 5.385, 13.434], [-9.698, 6.918, 13.485], [-14.218, 12.776, 15.52], [-15.439, 15.19, 15.477], [-10.315, 10.791, 15.588], [-11.547, 13.235, 15.348], [-12.824, 15.598, 15.553], [-16.901, 12.258, 15.485], [-6.327, 8.86, 15.544], [-7.628, 11.236, 15.542], [-8.866, 13.681, 15.428], [-12.989, 10.304, 15.533], [-4.903, 11.781, 15.536], [-8.981, 8.452, 15.57], [-14.935, 11.293, 17.73], [-16.187, 13.71, 17.722], [-11.003, 9.343, 17.743], [-12.258, 11.781, 17.72], [-13.503, 14.181, 17.725], [-14.762, 16.609, 17.73], [-7.04, 7.42, 17.746], [-8.304, 9.847, 17.752], [-9.584, 12.273, 17.713], [-10.831, 14.662, 17.705], [-5.607, 10.329, 17.732], [-6.895, 12.739, 17.711], [-14.223, 12.741, 19.963], [-15.484, 15.158, 19.963], [-10.279, 10.807, 19.963], [-11.54, 13.224, 19.963], [-12.801, 15.641, 19.963], [-16.906, 12.257, 19.963], [-6.336, 8.874, 19.963], [-7.596, 11.29, 19.963], [-8.857, 13.707, 19.963], [-12.962, 10.324, 19.963], [-4.914, 11.774, 19.963], [-9.018, 8.39, 19.963], [-14.934, 11.29, 22.198], [-16.195, 13.707, 22.198], [-10.99, 9.357, 22.198], [-12.251, 11.774, 22.198], [-13.512, 14.191, 22.198], [-14.773, 16.608, 22.198], [-7.047, 7.423, 22.198], [-8.308, 9.84, 22.198], [-9.568, 12.257, 22.198], [-10.829, 14.674, 22.198], [-5.625, 10.324, 22.198], [-6.886, 12.741, 22.198]]}, "structure_relaxed_by_DFT": {"cell_angstrom": [[2.844, 5.801, 0.0], [-11.831, 5.801, 0.0], [0.0, 0.0, 27.698]], "elements": ["Pd", "Pd", "Pd", "Pd", "Pd", "Pd", "Si", "Si", "Pd", "Pd", "Si", "Si", "Si", "Si", "Pd", "Pd", "Pd", "Pd", "Pd", "Pd", "Pd", "Pd", "Pd", "Pd", "Si", "Si", "Pd", "Pd", "Si", "Si", "Si", "Si", "Pd", "Pd", "Pd", "Pd", "Pd", "Pd", "Pd", "Pd", "Pd", "Pd", "Si", "Si", "Pd", "Pd", "Si", "Si", "Si", "Si", "Pd", "Pd", "Pd", "Pd", "W", "W", "W", "W", "W", "W", "W", "W", "W", "W", "W", "W", "W", "W", "W", "W", "W", "W", "W", "W", "W", "W", "W", "W", "W", "W", "W", "W", "W", "W", "W", "W", "W", "W", "W", "W", "W", "W", "W", "W", "W", "W", "W", "W", "W", "W", "W", "W"], "positions_angstrom": [[-0.403, 5.443, 5.5], [-7.74, 5.443, 5.5], [-2.739, 7.077, 5.825], [-10.076, 7.077, 5.825], [-1.003, 1.415, 6.166], [-5.497, 7.215, 6.166], [0.307, 3.374, 6.376], [-4.186, 9.175, 6.376], [-2.171, 3.888, 6.878], [-6.664, 9.688, 6.878], [-3.288, 1.673, 6.707], [-7.781, 7.474, 6.707], [-4.084, 5.615, 7.255], [-11.421, 5.615, 7.255], [-4.877, 3.381, 7.457], [-9.37, 9.181, 7.457], [0.723, 5.467, 8.05], [-6.614, 5.467, 8.05], [-1.99, 6.292, 8.306], [-9.328, 6.292, 8.306], [0.163, 2.124, 8.591], [-4.33, 7.925, 8.591], [-2.618, 2.236, 9.062], [-7.111, 8.036, 9.062], [-1.279, 4.225, 9.264], [-8.616, 4.225, 9.264], [-4.069, 4.767, 9.684], [-8.344, 10.545, 9.705], [-5.032, 2.399, 9.871], [-9.497, 8.301, 9.77], [-1.133, 0.58, 10.029], [-5.886, 6.338, 10.29], [0.757, 4.28, 10.667], [-6.653, 4.073, 10.624], [-1.618, 5.695, 11.048], [-8.314, 6.352, 10.993], [-3.82, 7.125, 11.289], [-11.15, 7.292, 11.228], [-2.363, 1.436, 11.828], [-6.146, 8.477, 11.562], [-4.698, 2.648, 13.1], [-8.78, 9.023, 11.975], [-3.09, 3.692, 11.537], [-10.167, 5.074, 11.952], [2.39, 5.716, 13.155], [-5.862, 5.733, 12.82], [1.201, 3.463, 13.408], [-4.386, 8.0, 13.411], [-0.723, 5.962, 13.41], [-7.315, 7.505, 13.441], [-1.072, 3.489, 12.965], [-8.252, 4.5, 13.312], [-3.172, 5.356, 13.356], [-9.681, 6.909, 13.472], [-14.227, 12.752, 15.433], [-15.432, 15.196, 15.395], [-10.303, 10.776, 15.491], [-11.526, 13.224, 15.288], [-12.816, 15.571, 15.45], [-16.894, 12.225, 15.399], [-6.323, 8.848, 15.44], [-7.615, 11.212, 15.445], [-8.876, 13.646, 15.36], [-12.993, 10.287, 15.454], [-4.913, 11.759, 15.48], [-8.961, 8.479, 15.462], [-14.933, 11.274, 17.642], [-16.183, 13.702, 17.63], [-11.002, 9.333, 17.644], [-12.255, 11.772, 17.627], [-13.504, 14.17, 17.635], [-14.757, 16.596, 17.639], [-7.036, 7.408, 17.656], [-8.298, 9.836, 17.676], [-9.578, 12.256, 17.62], [-10.828, 14.651, 17.625], [-5.606, 10.313, 17.637], [-6.894, 12.724, 17.61], [-14.22, 12.727, 19.874], [-15.48, 15.144, 19.874], [-10.276, 10.794, 19.874], [-11.537, 13.21, 19.874], [-12.798, 15.627, 19.874], [-16.902, 12.244, 19.874], [-6.332, 8.86, 19.874], [-7.593, 11.277, 19.874], [-8.854, 13.694, 19.874], [-12.959, 10.31, 19.874], [-4.91, 11.76, 19.874], [-9.015, 8.377, 19.874], [-14.93, 11.277, 22.11], [-16.191, 13.694, 22.11], [-10.987, 9.343, 22.11], [-12.248, 11.76, 22.11], [-13.508, 14.177, 22.11], [-14.769, 16.594, 22.11], [-7.044, 7.41, 22.11], [-8.304, 9.827, 22.11], [-9.565, 12.244, 22.11], [-10.826, 14.661, 22.11], [-5.622, 10.31, 22.11], [-6.882, 12.727, 22.11]]}, "run_times": ["search of a film's placings with PET-MAD (102 atoms): 95 s on 16 vCPUs (AMD EPYC).", "r²SCAN+rVV10 relaxation of a slab, 6 runs (48 to 102 atoms): 20 to 833 s each on 16 vCPUs (AMD EPYC, Intel Xeon)."]}